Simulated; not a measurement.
{"film": "amorphous Ga₂O₃", "guest": "Li", "charge": "+1", "method": "Plane-wave PAW DFT in our DFT code, at Γ, in fixed periodic cells with one added atom of the guest. Many starts were proposed by a learned potential, and r²SCAN found every structure here, with a cutoff of 330 eV, coarse grids and a held total spin. Energies are single points at those structures, with a free spin and the program's search for lower electronic states, in r²SCAN, r²SCAN+rVV10 and PBEsol at 570 eV, and in HSE06 and DD-PBE0 at 510 eV. (The cutoffs are smooth, and the program's warnings quote their upper ends, 10% higher.) Another method may prefer another site, spin or path than r²SCAN's. DD-PBE0 is PBE0 with 1/ε∞ of exact exchange, here 0.29. A full shell with a wide gap was tested for a magnetic state only in r²SCAN. There is no spin–orbit coupling, and no thermal or zero-point term. A cell's highest filled and lowest empty Kohn–Sham levels are given where they lie at the guest, shifted for its images, which can put them outside the gap.", "cells": "The film is modelled by 6 periodic cells, with no surface, which were chosen from 8 for a low energy and a wide gap. First the learned potential PET-MAD-S 1.6 quenched them from the melt at a median rate of about 50 K/ps, with springs to keep hot anions from pairing. r²SCAN, in an earlier build of our DFT code, then aged each by keeping whichever of over 100 local disturbances lowered it, and r²SCAN+rVV10 relaxed it to zero stress. This record uses 2 of them.", "check_against_measurements": "This film and charge haven't been checked. In the method's main check, which it missed, singly charged ions' barriers in SiO₂ and As₂Se₃ were about a quarter too low. Six looser comparisons were from 56% too low to 31% too high, and four disputed or doubtful measurements were missed by factors of 2 to 9.", "known_errors": "Cells' barriers scatter by a median 21% of their mean. A missed chain leaves a barrier too high, and a missed site too low. Searched twice as hard from another seed, 11 barriers under 2.8 eV moved by a mean of 7% (37% at worst). Higher ones are usually too high: 11 moved by a mean of 12% (39% at worst), mostly downwards. The RPA, at r²SCAN's structures, differed from 113 full shells' barriers by a mean of 4%, and VASP's r²SCAN from 14 barriers by 1%. In cells four times as large, 9 barriers at charge +1 moved by a mean of 1.4%, and 3 other saddles weren't found again. Real films have rarer and deeper traps, and other defects, than a few small cells do.", "film_alone": {"atoms_in_a_cell": {"Ga": 42, "O": 63}, "density_g_per_cm3": 5.33, "r²SCAN_permittivity_at_Γ_as_a_median_of_three_cells": {"static": 11.27, "optical": 3.47}, "gap_at_Γ_eV": {"r²SCAN": 2.6, "r²SCAN+rVV10": 2.55, "PBEsol": 1.95, "HSE06": 3.78, "DD-PBE0": 4.93}}, "definitions": "A cell's barrier is the highest top on the lowest chain of hops found that takes the guest from its lowest site to a site at least 10 Å away, and counts from the lowest site. The search, in r²SCAN, pulled the guest from the low sites in many directions, ran elastic bands between some of them, converged the saddles that mattered, and relaxed to both sides of each. The other methods were run only at the first site and r²SCAN's one or two highest tops, so they can miss their own highest. It's that atom's own barrier, with no field and no other defect. The charge is the whole cell's, and the barrier has no correction for its images. The film's strain energy is that of its atoms as they stand, with the guest taken away, over the untouched film. Its lasting change compares the last site with the first, each emptied and relaxed. Two of the film's atoms count as bonded up to 0.33 Å over their covalent radii's sum, unless both are Si, Ge, B or P and they share two or more N, O or C neighbours. A bond is listed as broken or made only if their distance also changes by over 0.5 Å, and a metal's contacts with metals, Si or Ge aren't listed.", "this_charge's_mean_energy_over_the_stablest_at_mid-gap_eV": {"r²SCAN": 0.0, "HSE06": 0.0}, "mean_barrier_eV": {"r²SCAN": 1.87, "r²SCAN+rVV10": 1.86, "PBEsol": 1.72, "HSE06": 1.92, "DD-PBE0": 1.95}, "methods_spread_percent_of_r²SCAN's": 12, "methods_agree_on_the_cells'_order": true, "rates": {"about": "log₁₀ of the rate a second of such a move, from each method's mean barrier, with an assumed prefactor of 10¹³ a second, no field, and the film and the charge unchanged. An error of 0.2 eV is 1.5 powers of ten at 400 °C.", "100 °C": {"r²SCAN": -12.3, "r²SCAN+rVV10": -12.1, "PBEsol": -10.2, "HSE06": -12.9, "DD-PBE0": -13.3, "r²SCAN's_slowest_and_fastest_cells": [-16.1, -8.5]}, "400 °C": {"r²SCAN": -1.0, "r²SCAN+rVV10": -0.9, "PBEsol": 0.1, "HSE06": -1.4, "DD-PBE0": -1.6, "r²SCAN's_slowest_and_fastest_cells": [-3.1, 1.1]}}, "by_cell": {"cell 1": {"search": "317 pulls and 12 bands met 73 sites and 33 converged saddles, in 8,812 force calls, of which the last 3,753 gained little or nothing.", "barrier_eV": {"r²SCAN": 2.16, "r²SCAN+rVV10": 2.15, "PBEsol": 2.0, "HSE06": 2.19, "DD-PBE0": 2.22, "RPA on r²SCAN's orbitals, at Γ only, with a screening cutoff of 400 eV": 2.26}, "r²SCAN": {"lowest_site": {"film's_bonds_changed": {"broken": {"Ga–O": 2}, "made": {"Ga–O": 2}}, "neighbours_Å": "O 1.96, O 1.99, O 2.15, O 2.24", "guest's_Bader_charge_e": 0.91, "cell's_moment_μB": 0, "highest_filled_level": {"over_the_film's_valence_edge_eV": -0.2, "share_on_the_guest": 0.01}, "film's_strain_energy_eV": 0.83, "atoms_within_3.6_Å_of_the_guest_xyz": "O 1.80 0.42 0.64; O -0.19 0.03 -1.98; O -0.17 -1.69 1.31; O -0.64 1.21 1.77; Ga 1.69 -1.09 1.77; Ga 1.27 1.73 1.81; O -1.07 -2.80 -0.99; Ga -1.74 -0.65 -2.71; Ga 1.39 -0.52 -2.94; O 0.33 2.85 -1.66; Ga -2.45 1.53 1.84; O 1.30 0.21 3.17; Ga -0.64 0.12 3.39; Ga -2.01 -2.10 2.01; Ga -0.14 -3.50 0.61; O -3.43 0.91 0.31"}, "highest_top": {"distance_from_the_lowest_site_Å": 4.8, "film's_bonds_changed_since_then": {"broken": {"Ga–O": 2}, "made": {"Ga–O": 2}}, "neighbours_Å": "O 1.92, O 2.00, O 2.09, O 2.16, Ga 2.32, O 2.38, Ga 2.38", "guest's_Bader_charge_e": 0.89, "cell's_moment_μB": 0, "film's_strain_energy_eV": 1.29, "atoms_within_3.6_Å_of_the_guest_xyz": "O 1.19 0.55 1.39; O -0.96 -1.47 0.95; O -1.79 0.91 0.58; O -1.42 -0.54 -1.54; Ga -1.30 1.38 -1.34; O 1.90 -0.02 -1.43; Ga 0.42 -1.04 2.10; Ga -0.93 -2.28 -0.87; O 0.90 -2.45 -0.71; Ga 2.60 0.86 0.19; O -0.09 2.76 -0.85; Ga -2.72 -0.77 1.23; O -0.19 1.25 -2.92; Ga 2.62 -1.73 -1.11; Ga -1.96 2.38 1.62; Ga 1.48 0.50 -3.14; O 3.45 -0.93 0.39"}, "hops": [{"top_eV": 0.76, "neighbours_at_the_top_Å": "O 1.73, O 1.87, O 2.34, O 2.52", "next_site_eV": 0.45, "neighbours_there_Å": "O 1.84, O 1.95, O 2.06, O 2.43", "guest_moves_Å": 2.5, "film's_largest_move_Å": 0.8, "lesser_sites_passed": 4}, {"top_eV": 0.75, "top_is": "the highest point of a pull or a band, as no saddle converged", "neighbours_at_the_top_Å": "O 1.95, O 1.97, O 2.35, O 2.40", "next_site_eV": 0.24, "neighbours_there_Å": "O 1.86, O 1.89, O 2.11, O 2.45", "guest_moves_Å": 1.7, "film's_largest_move_Å": 0.7, "lesser_sites_passed": 1}, {"top_eV": 1.78, "neighbours_at_the_top_Å": "O 1.90, O 1.93, O 1.95, O 1.98", "next_site_eV": 1.57, "neighbours_there_Å": "O 1.94, O 1.96, O 1.98, O 2.00, O 2.06", "guest_moves_Å": 3.0, "film's_largest_move_Å": 1.2, "lesser_sites_passed": 1}, {"top_eV": 2.16, "neighbours_at_the_top_Å": "O 1.92, O 2.00, O 2.09, O 2.16, Ga 2.32, O 2.38, Ga 2.38", "next_site_eV": 0.42, "neighbours_there_Å": "O 2.00, O 2.02, O 2.10, O 2.11, O 2.27, O 2.34", "guest_moves_Å": 4.1, "film's_largest_move_Å": 1.1, "lesser_sites_passed": 1}, {"top_eV": 2.03, "neighbours_at_the_top_Å": "O 1.79, O 1.82, O 1.83, O 2.24, Ga 2.30, Ga 2.45", "next_site_eV": 1.68, "neighbours_there_Å": "O 1.86, O 1.91, O 1.93, O 2.19, Ga 2.44", "guest_moves_Å": 3.7, "film's_largest_move_Å": 0.3}, {"top_eV": 2.08, "neighbours_at_the_top_Å": "O 1.88, O 2.37, O 2.40, O 2.47, Ga 2.51, Ga 2.65", "next_site_eV": 1.69, "neighbours_there_Å": "O 1.92, O 1.99, O 2.09, O 2.24", "guest_moves_Å": 2.8, "film's_largest_move_Å": 0.2, "lesser_sites_passed": 1}], "film's_bonds_changed_at_the_end": {"broken": {"Ga–O": 2}, "made": {"Ga–O": 2}}, "lasting_change_in_the_film_eV": -0.14}}, "cell 2": {"search": "270 pulls and 18 bands met 47 sites and 16 converged saddles, in 6,148 force calls, of which the last 3,774 gained little or nothing.", "barrier_eV": {"r²SCAN": 1.59, "r²SCAN+rVV10": 1.57, "PBEsol": 1.43, "HSE06": 1.65, "DD-PBE0": 1.68}, "r²SCAN": {"lowest_site": {"film's_bonds_changed": "none", "neighbours_Å": "O 1.82, O 1.88, O 2.01, O 2.18", "guest's_Bader_charge_e": 0.89, "cell's_moment_μB": 0, "film's_strain_energy_eV": 0.58, "atoms_within_3.6_Å_of_the_guest_xyz": "O -1.67 -0.12 0.73; O 1.28 -1.24 -0.59; O -0.04 1.14 -1.65; O 1.53 0.46 1.49; Ga 2.61 0.05 -0.26; Ga -2.54 -0.89 -0.65; Ga -1.73 1.96 -1.34; Ga 0.81 -0.82 2.70; Ga 1.12 2.57 -0.90; O -0.57 2.91 -0.05; O 0.56 -2.49 1.92; O -2.55 0.27 -2.06; Ga 1.54 -2.96 0.18; O 2.72 1.63 -1.15; O -1.92 -2.64 -0.91; Ga -2.58 -0.03 2.33; Ga 0.31 0.74 -3.43; Ga 1.69 2.16 2.22"}, "highest_top": {"distance_from_the_lowest_site_Å": 9.9, "film's_bonds_changed_since_then": {"broken": {"Ga–O": 4}, "made": {"Ga–O": 5}}, "neighbours_Å": "O 1.75, O 1.90, O 2.06, O 2.44, O 2.52, O 2.52", "guest's_Bader_charge_e": 0.89, "cell's_moment_μB": 0, "film's_strain_energy_eV": 1.74, "atoms_within_3.6_Å_of_the_guest_xyz": "O 1.62 0.03 -0.66; O -0.31 1.66 0.88; O -1.62 -0.90 0.90; O 0.25 -2.40 0.31; Ga -1.95 0.84 1.28; O 1.03 -0.59 2.22; O -0.63 -1.24 -2.10; Ga 1.24 -1.42 -1.78; Ga -1.38 -2.14 -0.66; Ga 1.38 1.25 1.88; Ga -0.42 -1.81 2.02; Ga 1.97 1.13 -2.06; O -3.08 1.50 0.04"}, "hops": [{"top_eV": 0.68, "neighbours_at_the_top_Å": "O 1.90, O 1.97, O 2.18, O 2.50", "next_site_eV": 0.3, "neighbours_there_Å": "O 1.95, O 1.95, O 2.20, O 2.29", "guest_moves_Å": 3.9, "film's_largest_move_Å": 0.5, "lesser_sites_passed": 1}, {"top_eV": 1.28, "neighbours_at_the_top_Å": "O 1.73, O 1.88, O 2.31", "next_site_eV": 0.36, "neighbours_there_Å": "O 1.85, O 1.99, O 2.29, O 2.29", "guest_moves_Å": 4.4, "film's_largest_move_Å": 0.6, "lesser_sites_passed": 2}, {"top_eV": 1.07, "neighbours_at_the_top_Å": "O 1.82, O 1.86, O 2.37, O 2.53", "next_site_eV": 0.74, "neighbours_there_Å": "O 1.86, O 1.90, O 1.91, O 2.01, Ga 2.42", "guest_moves_Å": 3.4, "film's_largest_move_Å": 0.3}, {"top_eV": 1.0, "top_is": "the highest point of a pull or a band, as no saddle converged", "neighbours_at_the_top_Å": "O 1.84, O 1.92, O 1.99, O 2.08, O 2.50", "next_site_eV": 0.82, "neighbours_there_Å": "O 1.81, O 1.92, O 1.94, O 2.16", "guest_moves_Å": 0.3, "film's_largest_move_Å": 1.0, "lesser_sites_passed": 1}, {"top_eV": 1.59, "neighbours_at_the_top_Å": "O 1.75, O 1.90, O 2.06, O 2.44, O 2.52, O 2.52", "next_site_eV": 1.05, "neighbours_there_Å": "O 1.89, O 1.97, O 2.10, O 2.25", "guest_moves_Å": 3.5, "film's_largest_move_Å": 0.8}], "film's_bonds_changed_at_the_end": {"broken": {"Ga–O": 3}, "made": {"Ga–O": 5}}, "lasting_change_in_the_film_eV": 0.35}}}, "run_times": ["further relaxations at one charge, in r²SCAN at the searches' cutoff, in our DFT code, 2 runs (106 atoms): 1,028 to 1,090 s each on 8 vCPUs (AMD EPYC).", "a stretch of the search for hops, in r²SCAN at the searches' cutoff, in our DFT code, 5 runs (106 atoms): 148 to 7,508 s each on 8 vCPUs (AMD EPYC).", "a stretch of the search for hops, in r²SCAN at the searches' cutoff, in our DFT code (106 atoms): 3,711 s on 16 vCPUs (AMD EPYC).", "bands that could complete a lower chain, in r²SCAN at the searches' cutoff, in our DFT code, 2 runs (106 atoms): 13 to 33 s each on one H100.", "single points in r²SCAN, with the search for lower states, in our DFT code, 8 runs (105 to 106 atoms): 52 to 688 s each on 8 vCPUs (AMD EPYC, Intel Xeon).", "single points in r²SCAN, then r²SCAN+rVV10, then PBEsol, with the search for lower states, in our DFT code, 5 runs (106 atoms): 48 to 91 s each on 8 vCPUs (AMD EPYC, Intel Xeon).", "single points in HSE06, then DD-PBE0, with the search for lower states, in our DFT code, 3 runs (106 atoms): 138 to 255 s each on 16 vCPUs (AMD EPYC, Intel Xeon).", "relaxations of the film with the guest taken out, in r²SCAN at the searches' cutoff, in our DFT code, 2 runs (105 atoms): 293 to 659 s each on 4 vCPUs (AMD EPYC, Intel Xeon).", "single point with r²SCAN, then the RPA, in our DFT code, 3 runs (106 atoms): 31 to 32 s each on one H100.", "single points in HSE06, then DD-PBE0, with the search for lower states, in our DFT code, 2 runs (106 atoms): 14 to 15 s each on one H200."]}